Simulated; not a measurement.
{"formula": "FrTlMnCl4", "space_group": "P2_1/m", "property": "relaxed structure and formation energy", "method": {"name": "r²SCAN+U+rVV10 (U = 1.7 eV on Mn)", "program": "our DFT code", "known_error": "On oxides and halides with a U in our tests, it missed measured formation enthalpies by 0.03 eV per atom and volumes by 2% on average."}, "notes": ["DFT took every step of the relaxation. No distortion of lower symmetry was looked for, except any that an order of spins or orbitals brings, so the crystal may be unstable against one.", "The values with spin–orbit coupling rest on a further run, with no atom moved and the spins started along c. All the others leave it out. In our tests on six compounds, our DFT code and VASP differed by 0.01 eV per atom on average in the coupling's effect on the formation energy.", "The hull is built from a list of measured and predicted phases of these elements, in the same method. Most of those were relaxed by a learned potential and then loosely by DFT, which in a few left the potential's cell as it was.", "The energies of the metals with a U, and of O₂, F₂ and Cl₂, each have a shift that is fitted to measured formation enthalpies.", "A label such as Cl1 counts that element's sites, in the structure's order.", "Our list of phases has no other structure of this formula, so none was compared.", "Nearly all the compounds of Fr from which the hull is built are copies of like elements' compounds, so a missing competing phase is likelier than usual.", "Francium has no stable isotope, so this crystal is radioactive.", "In our tests on five chlorides and bromides, the gap in r²SCAN with a U was up to 1.5 eV too narrow.", "With spin–orbit coupling a gap in r²SCAN+U+rVV10 is usually too narrow, so it needn't be nearer the real one than the gap without.", "r²SCAN+U+rVV10 can choose the wrong magnetic order, or give one to a crystal that really has none."], "caution": "Some of these results are doubtful; see the notes after them.", "structure": {"cell": {"a": 6.395, "b": 7.236, "c": 10.335, "beta": 114.18}, "sites": [["Fr", "2e", 0.1553, 0.25, 0.4061], ["Tl", "2e", 0.3239, 0.25, 0.9834], ["Mn", "2e", 0.6742, 0.25, 0.7912], ["Cl", "2e", 0.8815, 0.25, 0.0412], ["Cl", "2e", 0.8893, 0.25, 0.6555], ["Cl", "4f", 0.5612, 0.4861, 0.2637]], "relaxed_in": "r²SCAN+U+rVV10 (U = 1.7 eV on Mn)", "before_relaxation": {"source": "a guess, made by putting other elements into another crystal's structure, with its cell estimated from like compounds, by learned potentials and a fit to DFT's volumes", "space_group": "P2_1/m", "cell": {"a": 7.333, "b": 7.446, "c": 9.672, "beta": 109.3}, "sites": [["Fr", "2e", 0.2138, 0.25, 0.4291], ["Tl", "2e", 0.2959, 0.25, 0.9644], ["Mn", "2e", 0.7226, 0.25, 0.8089], ["Cl", "2e", 0.9167, 0.25, 0.0582], ["Cl", "2e", 0.9195, 0.25, 0.6575], ["Cl", "4f", 0.4903, 0.5004, 0.2466]]}}, "values": {"formation_energy_eV_per_atom": -1.676, "energy_above_hull_meV_per_atom": 53, "band_gap_eV": 3.95, "gap_is_direct": false, "least_direct_gap_eV": 4.14, "density_g_per_cm3": 4.75, "volume_Å3_per_atom": 31.16, "magnetic_order": "antiferromagnetic", "kind_of_order_is_decided_in_this_method": true, "net_moment_μB_per_formula_unit": 0.0, "formation_energy_with_spin_orbit_eV_per_atom": -1.649, "band_gap_with_spin_orbit_eV": 3.61, "dimensions_of_bonding": 3, "is_polar": false, "nearest_neighbours_Å": {"Mn–Cl": 2.33, "Tl–Cl": 3.12, "Fr–Cl": 3.45}, "neighbours": {"Fr": "10 Cl at 3.45 to 3.87 Å [1 more Cl at 4.33 Å]", "Tl": "7 Cl at 3.12 to 3.50 Å [2 more Cl at 3.82 Å]", "Mn": "4 Cl (1 at 2.33, 2 at 2.35 and 1 at 2.37 Å) [MnCl₄ tetrahedron, angles 106 to 117°]", "Cl1": "1 Mn at 2.37 Å, 2 Tl at 3.12 and 3.37 Å and 1 Fr at 3.45 Å", "Cl2": "1 Mn at 2.33 Å, 1 Tl at 3.39 Å and 3 Fr (1 at 3.62 and 2 at 3.66 Å)", "Cl3": "1 Mn at 2.35 Å, 2 Tl at 3.16 and 3.50 Å and 3 Fr (1 at 3.68, 1 at 3.86 and 1 at 3.87 Å)"}, "shortest_distances_of_other_pairs_Å": {"Tl–Mn": 3.55}, "lowest_mixture_of_other_formulas": [{"formula": "FrMnCl3", "space_group": "R-3m", "share_of_atoms": 0.714, "formation_energy_eV_per_atom": -1.957, "structure_is_by_analogy": true}, {"formula": "TlCl", "space_group": "Pm-3m", "share_of_atoms": 0.286, "formation_energy_eV_per_atom": -1.158, "structure_is_from": "the Materials Project"}], "energy_above_that_mixture_meV_per_atom": 53}, "notes_on_the_results": {"notes": ["The lowest orders that were compared lie within 1 meV per magnetic atom of each other, so in this method the crystal would order only below about 10 K, if at all, unless other pairs of spins couple more strongly.", "The crystal's relaxation moved far from the starting structure.", "Through its 7 Cl, Tl shares a face with 1 Mn, edges with 2 Tl and 1 Mn, and corners with 2 Tl and 2 Mn. Through its 4 Cl, Mn shares a face with 1 Tl, an edge with 1 Tl, and corners with 2 Tl. That count leaves out Fr.", "The formation energy is relative to bcc Fr (a calculated form, as the solid has never been made), hcp Tl, Mn's fitted energy and Cl₂'s fitted energy.", "Occupations of the d shells' natural orbitals, out of 1 for each spin, with U = 1.7 eV on Mn: Mn, majority 1.00 × 2, 0.99 × 3 and minority 0.08 × 2, 0.07, 0.04 × 2.", "The band gap is indirect, from Γ to a point near k = (0.5, 0.31, −0.02). The least direct gap lies at a point near k = (0.5, 0.28, −0.03). Here k is in the reciprocal axes of the conventional cell."]}, "run_times": {"relaxation_and_ground_state": ["Our DFT code, r²SCAN+U+rVV10 single point, 16 runs (spin-polarised): from 17 s (28 atoms, 12 k-points, light settings) to 1.7 min (28 atoms, 36 k-points, light settings) on 16 vCPUs, summing to 11 min.", "Our DFT code, r²SCAN+U+rVV10 single point, 4 runs (14 atoms, 24 k-points, spin-polarised, light settings): 57 to 61 s each on 4 vCPUs (Intel Xeon), summing to 3.9 min.", "Our DFT code, r²SCAN+U+rVV10 relaxation, 4 runs (14 atoms, spin-polarised): from 34 s (24 k-points, 2 steps) to 3.2 min (24 k-points, 16 steps) on 16 vCPUs, summing to 8.2 min.", "Our DFT code, r²SCAN+U+rVV10 single point with band energies, 4 runs (14 atoms, spin-polarised): from 53 s (18 k-points, bands at 16 k-points) to 3.1 min (90 k-points, bands at 60 k-points) on 16 vCPUs (Intel Xeon), summing to 8.4 min.", "Our DFT code, r²SCAN+U+rVV10+SOC single point with band energies, 2 runs (14 atoms, 18 k-points): 2.9 min (bands at 16 k-points) and 31 min (with a search for the band edges over many further k-points) on 16 vCPUs (Intel Xeon).", "Together these used 17 vCPU-hours."]}}